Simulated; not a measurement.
{"formula": "PrRuSi2", "space_group": "P2_1/m", "property": "orbital make-up of the electronic states", "method": {"name": "r²SCAN, with Löwdin's projections of the states", "program": "our DFT code", "known_error": "In our tests on 61 crystals, our DFT code and VASP agreed within 0.05 eV on a centre and 1 point on a share nine times in ten, but another choice of orbitals often changes a share by 10 to 60% of itself, and typically moves a centre by 0.1 eV, or by 0.3 for an early metal's d and 0.7 for a metal's p."}, "notes": ["Our DFT code projects the states on free atoms' orbitals, made orthogonal by Löwdin's method, and our own script averages over energy, so counts and shares are approximate.", "A shell's centre is the mean energy of the middle 80% of its filled states, over all its element's atoms, and its marks are the means around their 10% and 90% points. Its count includes its share of the bonds, so a formally empty shell has one too.", "Energies are from the Fermi level, and states are counted down to −12 eV, or −17 for Pr 5d and Si 3p. A shell may have gaps between its marks, so its centre is a mean and needn't be a level. Weight in a distant band can pull a mark far out, and the centre too.", "Densities of states are of both spins, and are converged to about 5%, except beside narrow peaks and in dips. Those at the Fermi level are averaged over about 0.1 eV, so beside a steep edge they take in its tail.", "The rest of the states lies in shells that aren't named, such as most elements' outer s, or in no orbital, as between the atoms. Most metals' empty p shells aren't projected on, so their neighbours' counts and shares take in part of that weight.", "The d shell of Pr is wide enough to take in part of the neighbours' states, so its weight in the filled states and at the Fermi level can be too high.", "The remaining notes are on the crystal's structure and ground state.", "Pr is calculated as trivalent, with its 4f electrons held in the core, so their moment and levels are left out. Its PAW file is pslibrary's, regenerated with an added f projector that was set by agreement with VASP."], "caution": "The crystal's structure or ground state is in some doubt; see the notes after the results.", "structure": {"cell": {"a": 4.494, "b": 4.101, "c": 8.317, "beta": 102.31}, "sites": [["Pr", "2e", 0.09, 0.25, 0.2015], ["Ru", "2e", 0.3804, 0.25, 0.6114], ["Si", "2e", 0.4624, 0.25, 0.9072], ["Si", "2e", 0.8307, 0.25, 0.5066]], "relaxed_in": "r²SCAN", "starting_structure": "a measured one from the Crystallography Open Database"}, "values": {"filled_shells": {"Pr 5d": {"electrons_per_atom": 2.3, "centre_eV": -2.53, "lower_mark_eV": -7.5, "upper_mark_eV": -0.4}, "Ru 4d": {"electrons_per_atom": 7.5, "centre_eV": -2.73, "lower_mark_eV": -5.3, "upper_mark_eV": -0.9}, "Si 3p": {"electrons_per_atom": 2.7, "centre_eV": -3.43, "lower_mark_eV": -6.8, "upper_mark_eV": -1.1}}, "states_at_the_fermi_level_per_eV_per_atom": 0.39, "mean_states_per_eV_per_atom_in_ranges_from_the_fermi_level": {"−1.5 to 0 eV": 0.58, "−0.3 to 0 eV": 0.41, "0 to 0.3 eV": 0.31, "0 to 1.5 eV": 0.44}, "shares_at_the_fermi_level_percent": {"Pr 5d": 35, "Ru 4d": 29, "Si 3p": 27, "the rest": 9}, "states_at_the_fermi_level_per_eV_per_atom_of_its_element": {"Pr 5d": 0.55, "Ru 4d": 0.45, "Si 3p": 0.21}}, "ground_state": {"method": "r²SCAN", "program": "our DFT code", "energy_above_hull_meV_per_atom": 0, "magnetic_order_without_4f_moments": "none"}, "notes_on_the_results": {"notes": ["Within 1.5 eV of the Fermi level the density of states, per eV and atom and averaged over about 0.1 eV, is highest (0.77) at −1.00 eV. Within 1.5 eV of the Fermi level it is lowest (0.28) at +0.80 eV.", "The remaining notes are on the crystal's structure and ground state.", "Learned potentials relaxed some other structures of this formula and put them higher, and DFT didn't calculate them, so one may still be lower."]}, "run_times": {"this_property": ["Our DFT code, r²SCAN single point with density of states (8 atoms, 360 k-points, 1,920-point k-mesh for the density of states): 29 s on 16 vCPUs (Intel Xeon)."]}}